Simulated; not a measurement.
{"formula": "RhPd12Cu3", "space_group": "P4/mmm", "property": "magnetic ground state among collinear orders", "method": {"name": "r²SCAN", "program": "dft", "known_error": "On metals with no moment on V to Ni or in an f shell in our tests, it told rightly whether a magnet has a net moment or is an antiferromagnet in 4 of 7, gave moments to 7 of 18 that have no magnetic order, and made weak magnets' moments several times too large. Its competing phases and elements may have used any of our builds. Put on one zero, their energies agreed within 0.13 meV per atom in nine of ten, but about one magnetic run in fifty ended in another state."}, "notes": ["The moments are spins alone, and a site's is that within a sphere whose radius is about 0.4 of its atom's shortest bond.", "A label such as Pd1 counts that element's sites, in the structure's order.", "r²SCAN can give a metal moments that are too large, or that the real one lacks, and can choose the wrong order."], "caution": "Some of these results are doubtful; see the notes after them.", "structure": {"cell": {"a": 3.857, "c": 15.38}, "sites": [["Rh", "1a", 0, 0, 0], ["Pd", "1c", 0.5, 0.5, 0], ["Pd", "1d", 0.5, 0.5, 0.5], ["Pd", "2h", 0.5, 0.5, 0.2522], ["Pd", "4i", 0, 0.5, 0.1278], ["Pd", "4i", 0, 0.5, 0.3762], ["Cu", "1b", 0, 0, 0.5], ["Cu", "2g", 0, 0, 0.2527]], "relaxed_in": "r²SCAN", "starting_structure": "a calculated one from the Alexandria database"}, "values": {"magnetic_order": "ferromagnetic", "kind_of_order_is_decided_in_this_method": false, "net_moment_μB_per_formula_unit": 4.12, "magnetisation_T": 0.21, "site_moments_μB": {"Rh": 1.23, "Pd1": 0.37, "Pd2": 0.12, "Pd3": 0.23, "Pd4": 0.36, "Pd5": 0.16}, "spin_polarisation_at_fermi_level_percent": -26, "list_of_orders": [{"order": "spins opposed in none of the Rh–Rh pairs at 3.86 Å and all at 15.32 Å", "energy_meV_per_magnetic_atom": -6.9}, {"order": "parallel spins", "energy_meV_per_magnetic_atom": 0}, {"order": "spins opposed in 1/4 of the Rh–Rh pairs at 3.86 Å and none at 15.32 Å", "energy_meV_per_magnetic_atom": 92}, {"order": "spins opposed in half of the Rh–Rh pairs at 3.86 Å and all at 15.32 Å (0.9 μB on Rh)", "energy_meV_per_magnetic_atom": 126}, {"order": "spins opposed in all of the Rh–Rh pairs at 3.86 Å and none at 15.32 Å (0.8 μB on Rh)", "energy_meV_per_magnetic_atom": 129}]}, "ground_state": {"method": "r²SCAN", "program": "dft", "energy_above_hull_meV_per_atom": 21}, "notes_on_the_results": {"notes": ["By their coarse meshes of k-points, the list's energies can be several meV off.", "The polarisation is averaged over about 0.1 eV, and is negative since it favours the minority spin.", "The magnetic order is undecided, since the lowest states are too close to rank with confidence. One of them has opposed spins and no net moment, and the values are for another.", "This is the lowest state found from nine collinear starts. The list's distances and energies, per Rh, are from rougher runs with fewer k-points, on the structure relaxed from parallel spins. With the two compared states relaxed and with the full k-points, the best other state lies 0.7 meV per Rh higher. Most of the moment lies outside the spheres of the atoms that count as magnetic, so these energies aren't couplings between those atoms' spins. The list leaves out further states, from +129 up.", "The ground state leaves out spin–orbit coupling, which is strong on Rh, and can change or remove the moments, and with them the order and any gap."]}}